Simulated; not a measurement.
{"formula": "ZnTe", "space_group": "F-43m", "property": "the electronic and static permittivities, Born charges and optical vibrations at Γ", "method": {"name": "the dielectric response, starting from the crystal as relaxed in r²SCANh", "program": "our DFT code", "run_in": "r²SCANh", "by_quantity": ["birefringence: r²SCANh, of the electrons alone, at long wavelengths; in size", "refractive index: r²SCANh, of the electrons alone, at long wavelengths"], "in_general": "Perturbation theory gives the electronic permittivity and, except in most magnets, the Born charges. Where it can't take the ground state's functional, another stands in. Harmonic vibrations give the ions' part. Against measurements, r²SCAN's electronic permittivity was typically 5% off (HSE06's 2%), at worst 31% high or 66% low, and the top frequency 3%. Across 120 crystals, r²SCAN's static permittivity was typically 4% off below 20, and 21% above. Our DFT code gives the electrons' response and force constants. A repeat uses VASP. Our own scripts take slopes where runs give only forces or Berry phases, impose symmetry and sum rules, find the modes, and apply Gonze and Lee's formulas.", "caveats": ["Our DFT code calculated the response to a field and the vibrations at Γ by perturbation theory in r²SCANh, for the relaxed crystal. The field's k-mesh was a little too coarse. So the response is corrected by two thirds of the change that r²SCAN shows from that mesh to a converged one, since HSE06's electronic permittivity changed by about that share in our tests."]}, "values": {"electronic_permittivity": 7.38, "static_permittivity": 10.1, "refractive_index": 2.717, "birefringence": 0, "lowest_optical_vibration_at_Γ_in_cm⁻¹": 177, "highest_vibration_at_Γ_without_the_longitudinal_shift_in_cm⁻¹": 177, "highest_vibration_at_Γ_with_the_longitudinal_shift_in_cm⁻¹": 206}, "structure": {"cell": {"a": 6.116}, "sites": [["Zn", "4a", 0, 0, 0], ["Te", "4c", 0.25, 0.25, 0.25]], "relaxed_in": "r²SCANh", "starting_structure": "a measured one from the Crystallography Open Database"}, "notes_on_the_results": {"notes": ["Our DFT code calculated the response to a field and the vibrations at Γ by perturbation theory in r²SCANh, for the relaxed crystal. The field's k-mesh was a little too coarse. So the response is corrected by two thirds of the change that r²SCAN shows from that mesh to a converged one, since HSE06's electronic permittivity changed by about that share in our tests. Uncorrected, its mean is 7.25.", "Electronic permittivity ε∞, with the ions held: 7.38. Well below the gap and above the vibrations, the mean gives a refractive index of 2.717.", "Born charges in e, as means over directions: Zn +2.05, Te −2.05.", "Static permittivity, with the ions free and the cell held: 10.1. The ions' part comes from the vibration at 177 cm⁻¹, whose kinetic energy is 66% Zn and 34% Te.", "Optical vibrations at Γ, without the longitudinal shift, in cm⁻¹: 177* (×3). Those marked * are infrared-active. With the field that a long polar wave brings, the highest frequency in any direction is 206 cm⁻¹."]}, "run_times": {"this_calculation": ["Our DFT code, r²SCANh DFPT Γ-point phonons with their ground state (2 atoms, 7×7×7 k-mesh): 2.3 min on 16 vCPUs (Intel Xeon).", "Our DFT code, r²SCANh single point (2 atoms, 4×4×4 k-mesh): 10 s on 16 vCPUs (Intel Xeon).", "Our DFT code, r²SCANh DFPT permittivity and Born charges with their ground state, 2 runs (2 atoms): 25 s (4×4×4 k-mesh) and 32 s (7×7×7 k-mesh) on 16 vCPUs (Intel Xeon).", "Our DFT code, r²SCAN DFPT permittivity and Born charges with their ground state, 2 runs (2 atoms, 7×7×7 k-mesh): 12 s and 34 s (8×8×8 k-mesh for the field's response in a reduced basis) on 4 vCPUs (Intel Xeon).", "Together these used 57 vCPU-minutes."]}}